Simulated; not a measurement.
{"formula": "Li3TiF8", "space_group": "Cmcm", "property": "electric field gradients and quadrupole couplings", "method": {"name": "r²SCAN", "program": "dft", "known_error": "In our tests on 74 crystals, none a known magnet or with a U, 83 quadrupole couplings lay typically 10% from the measured ones, but small ones can be far off, and in four salts with nearly degenerate d orbitals Fe's Mössbauer splittings were mostly 1.6 to 3 times too large."}, "notes": ["The gradients are for atoms at rest. Vzz is the tensor's principal value of largest size. A coupling is the size of eQVzz/h, for the isotope's tabulated quadrupole moment Q (Stone, IAEA, INDC(NDS)-0833, 2021). A site's number counts its element's sites in the structure's order.", "The gradients are those of the magnetic state, whose order, uneven filling of the orbitals or slight distortion can give a site a gradient or an asymmetry that the structure's symmetry forbids. Where it makes a site's atoms differ, the largest is given. An NQR line leaves out the hyperfine field of that order, which would split it.", "The remaining notes are on the crystal's structure and ground state.", "Where the moments lie on non-metals, the gap in r²SCAN can be far narrower than a hybrid functional's.", "r²SCAN can choose the wrong magnetic order, or give one to a crystal that really has none."], "caution": "The crystal's structure or ground state is in some doubt; see the notes after the results.", "values": {"sites": {"Li1": {"Vzz_1e21_V_per_m2": 0.16, "asymmetry": 0.4, "isotope": "7Li", "quadrupole_coupling_size_MHz": 0.155, "highest_NQR_line_MHz": 0.08}, "Li2": {"Vzz_1e21_V_per_m2": -0.115, "asymmetry": 0.0, "isotope": "7Li", "quadrupole_coupling_size_MHz": 0.111, "highest_NQR_line_MHz": 0.056}, "Ti": {"Vzz_1e21_V_per_m2": 1.11, "asymmetry": 0.01, "Vzz_axis": "along c (towards a neighbouring F)", "isotope": "49Ti", "quadrupole_coupling_size_MHz": 6.61, "highest_NQR_line_MHz": 1.42}, "F1": {"Vzz_1e21_V_per_m2": 25.3, "asymmetry": 0.1}, "F2": {"Vzz_1e21_V_per_m2": 5.67, "asymmetry": 0.49}, "F3": {"Vzz_1e21_V_per_m2": 4.97, "asymmetry": 0.06}, "F4": {"Vzz_1e21_V_per_m2": 5.48, "asymmetry": 0.54}}}, "structure": {"cell": {"a": 6.602, "b": 12.652, "c": 6.471}, "sites": [["Li", "4c", 0, 0.0517, 0.25], ["Li", "8g", 0.2162, 0.3843, 0.25], ["Ti", "4c", 0, 0.6411, 0.25], ["F", "8f", 0, 0.075, 0.5452], ["F", "8f", 0, 0.3659, 0.0409], ["F", "8g", 0.199, 0.7429, 0.25], ["F", "8g", 0.2028, 0.5357, 0.25]], "relaxed_in": "r²SCAN", "starting_structure": "a guess, made by putting other elements into another crystal's structure, and relaxing or resizing it with learned potentials"}, "ground_state": {"method": "r²SCAN", "program": "dft", "energy_above_hull_meV_per_atom": 48, "magnetic_order": "ferromagnetic", "kind_of_order_is_decided_in_this_method": false}, "notes_on_the_results": {"notes": ["The remaining notes are on the crystal's structure and ground state.", "The magnetic order is undecided, since the lowest states are too close to rank with confidence.", "The gap depends on the order: in r²SCAN and on the same k-points, another state, with opposed spins and no net moment, has a gap that is 0.19 eV wider."]}, "run_times": {"this_property": ["r²SCAN single point with electric field gradients (24 atoms, 128 k-points, spin-polarised): 23 s on 16 vCPUs (Intel Xeon)."]}}